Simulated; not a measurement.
{"formula": "Cs2Au2Cd3", "space_group": "C2/m", "property": "electric field gradients and quadrupole couplings", "method": {"name": "r²SCAN", "program": "dft", "known_error": "These runs use's own PAW data, which differ from the ground state's."}, "notes": ["The gradients are for atoms at rest. Vzz is the tensor's principal value of largest size. A coupling is the size of eQVzz/h, for the isotope's tabulated quadrupole moment Q (Stone, IAEA, INDC(NDS)-0833, 2021). A site's number counts its element's sites in the structure's order.", "Spin–orbit coupling is left out, which can move the gradients at and beside Au. In our tests it moved some heavy elements' by next to nothing, and Bi's in Bi₂Se₃ by over half."], "caution": "Some of these results are doubtful; see the notes after them.", "values": {"sites": {"Cs": {"Vzz_1e21_V_per_m2": -13.0, "asymmetry": 0.39, "isotope": "133Cs", "quadrupole_coupling_size_MHz": 1.08, "highest_NQR_line_MHz": 0.228}, "Au": {"Vzz_1e21_V_per_m2": 27.1, "asymmetry": 0.19, "Vzz_axis": "at 85° to its shortest bond (to Cd)", "isotope": "197Au", "quadrupole_coupling_size_MHz": 358, "highest_NQR_line_MHz": 180}, "Cd1": {"Vzz_1e21_V_per_m2": 17.6, "asymmetry": 0.33}, "Cd2": {"Vzz_1e21_V_per_m2": 13.6, "asymmetry": 0.34}}}, "structure": {"cell": {"a": 13.449, "b": 4.733, "c": 8.659, "beta": 124.45}, "sites": [["Cs", "4i", 0.3629, 0, 0.2311], ["Au", "4i", 0.3829, 0, 0.7993], ["Cd", "2a", 0, 0, 0], ["Cd", "4i", 0.1678, 0, 0.4215]], "relaxed_in": "r²SCAN", "starting_structure": "a calculated one from the Open Quantum Materials Database"}, "ground_state": {"method": "r²SCAN", "program": "dft", "energy_above_hull_meV_per_atom": 3, "magnetic_order": "none"}, "notes_on_the_results": {"notes": ["By Löwdin's projections in the DFT code, Au's d orbitals hold 9.80 electrons, and dxy + dx²−y² − (dxz + dyz)/2 − dz² is −0.02, with z along the axis of Vzz. These counts move charge from anions to cations, so they compare only between sites with like neighbours, and to about 0.03 electron. A positive imbalance makes Vzz more positive, but uneven p orbitals, which aren't counted, often outweigh it.", "The gradient at Au is less sure than the known error says. Those of linear gold(I) were 11 to 38% too small, and those of square-planar gold(III) up to 1.9 mm/s off, most of all where the measured one is near zero.", "At Cs, Cd1 and Cd2, a coarser mesh of k-points may change the gradient by up to a quarter, or by 0.04 × 10²¹ V/m² where it is small."]}, "run_times": {"this_property": ["r²SCAN single point with electric field gradients (7 atoms, 1,728 k-points): 3.0 min on 16 vCPUs (Intel Xeon).", "r²SCAN single point with electric field gradients on a coarser k-mesh as a check (7 atoms, 882 k-points): 66 s on 4 vCPUs (Intel Xeon).", "r²SCAN single point (7 atoms, 432 k-points): 50 s on 16 vCPUs (Intel Xeon).", "Together these used 66 vCPU-minutes."]}}